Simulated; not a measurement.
{"series": "added X (2.1 per nm², or 1/4 for each (1×1) cell of the unreconstructed face), on bare Mo(211)", "what_changes": "the halogen X", "about": "These values are gathered from the members' own records, and the series may have further members that aren't given here. A pair of members is compared in the methods that have both. The methods disagree on it if two put it in opposite orders, each by more than any stated margin, and it's otherwise too close to tell if one is within that margin. Signs are counted likewise. A percentage is null where the mean size is within the margin. Agreement between methods doesn't show that they're right.", "quantities": [{"quantity": "the mean energy of 1/2 X₂(g) → X(surface), in eV", "methods_and_checks": ["r²SCAN+rVV10, on the lowest structures that a search on learned potentials and DFT's relaxations found. A mean or a change counts from the starting surface. RPBE and rev-vdW-DF2 are single points on the r²SCAN+rVV10 structures and lattice, and of those only rev-vdW-DF2 has dispersion. The cell keeps the untreated lattice, so a modified layer can be strained. Energies have no zero-point, thermal or spin–orbit terms, and none is a barrier. Against measurements, r²SCAN+rVV10 overbound atoms on metals by a mean 12% of their bonds (28% for halogens), where RPBE erred by 5%, and its shifts of levels were off by 38%. Both missed our marks."], "members": [{"member": "F", "note": "The added atoms lie on the surface, and break none of its back bonds. Its own record lists a doubt.", "r²SCAN+rVV10": -5.0, "RPBE": -4.45, "rev-vdW-DF2": -4.71}, {"member": "Cl", "note": "The added atoms lie on the surface, and break none of its back bonds. Its own record lists a doubt.", "r²SCAN+rVV10": -3.61, "RPBE": -3.02, "rev-vdW-DF2": -3.34}, {"member": "Br", "note": "The added atoms lie on the surface, and break none of its back bonds. Its own record lists a doubt.", "r²SCAN+rVV10": -3.32, "RPBE": -2.7, "rev-vdW-DF2": -3.05}], "agreement": {"margin": 0.03, "all methods": {"on_each_member's_sign": {"agree": 3, "disagree": 0}, "on_each_pair's_order": {"agree": 3, "disagree": 0}}, "RPBE against r²SCAN+rVV10": {"on_each_member's_sign": {"agree": 3, "disagree": 0}, "on_each_pair's_order": {"agree": 3, "disagree": 0}, "mean_difference": 0.587, "mean_absolute_difference_as_percent_of_the_mean_size": 14.8, "mean_absolute_difference_in_changes_between_members_as_percent_of_their_mean_size": 4.2}, "rev-vdW-DF2 against r²SCAN+rVV10": {"on_each_member's_sign": {"agree": 3, "disagree": 0}, "on_each_pair's_order": {"agree": 3, "disagree": 0}, "mean_difference": 0.277, "mean_absolute_difference_as_percent_of_the_mean_size": 7.0, "mean_absolute_difference_in_changes_between_members_as_percent_of_their_mean_size": 1.2}}}, {"quantity": "the change of the work function, in eV", "methods_and_checks": ["r²SCAN+rVV10, on the lowest structures that a search on learned potentials and DFT's relaxations found. A mean or a change counts from the starting surface. RPBE and rev-vdW-DF2 are single points on the r²SCAN+rVV10 structures and lattice, and of those only rev-vdW-DF2 has dispersion. The cell keeps the untreated lattice, so a modified layer can be strained. Energies have no zero-point, thermal or spin–orbit terms, and none is a barrier. Against measurements, r²SCAN+rVV10 overbound atoms on metals by a mean 12% of their bonds (28% for halogens), where RPBE erred by 5%, and its shifts of levels were off by 38%. Both missed our marks."], "members": [{"member": "F", "note": "Its own record lists a doubt.", "r²SCAN+rVV10": 0.32, "RPBE": 0.33, "rev-vdW-DF2": 0.32}, {"member": "Cl", "note": "Its own record lists a doubt.", "r²SCAN+rVV10": 0.34, "RPBE": 0.38, "rev-vdW-DF2": 0.32}, {"member": "Br", "note": "Its own record lists a doubt.", "r²SCAN+rVV10": 0.27, "RPBE": 0.31, "rev-vdW-DF2": 0.24}], "agreement": {"margin": 0.03, "all methods": {"on_each_member's_sign": {"agree": 3, "disagree": 0}, "on_each_pair's_order": {"agree": 1, "disagree": 0, "too_close_to_tell": 2}}, "RPBE against r²SCAN+rVV10": {"on_each_member's_sign": {"agree": 3, "disagree": 0}, "on_each_pair's_order": {"agree": 1, "disagree": 0, "too_close_to_tell": 2}, "mean_difference": 0.03, "mean_absolute_difference_as_percent_of_the_mean_size": 9.7, "mean_absolute_difference_in_changes_between_members_as_percent_of_their_mean_size": 42.9}, "rev-vdW-DF2 against r²SCAN+rVV10": {"on_each_member's_sign": {"agree": 3, "disagree": 0}, "on_each_pair's_order": {"agree": 2, "disagree": 0, "too_close_to_tell": 1}, "mean_difference": -0.0167, "mean_absolute_difference_as_percent_of_the_mean_size": 5.4, "mean_absolute_difference_in_changes_between_members_as_percent_of_their_mean_size": 42.9}}}, {"quantity": "the energy to take off Mo(g), in eV", "methods_and_checks": ["r²SCAN+rVV10. Each value is one local removal from the lowest structure that a search found, with ligands from within 5 Å. What stays behind was only relaxed, so a value is an upper bound, and can jump by several eV between members with the atom that was within reach and how well its hole heals. All the methods share those structures, so their agreement doesn't make such a jump a trend in etching. None has been checked against a measurement. RPBE and rev-vdW-DF2 are single points on the r²SCAN+rVV10 structures and lattice, and of those only rev-vdW-DF2 has dispersion. The cell keeps the untreated lattice, so a modified layer can be strained. Energies have no zero-point, thermal or spin–orbit terms, and none is a barrier."], "members": [{"member": "F", "note": "Bonds cut: 5 Mo–Mo and 1 Mo–F. With the rest in its lowest known form it would be 7.00 eV in r²SCAN+rVV10, by a run with a doubt. Its own record lists a doubt.", "r²SCAN+rVV10": 7.34, "RPBE": 6.65, "rev-vdW-DF2": 7.93}, {"member": "Cl", "note": "Bonds cut: 5 Mo–Mo and 1 Mo–Cl. With the rest in its lowest known form it would be 6.97 eV in r²SCAN+rVV10, by a run with a doubt. Its own record lists a doubt.", "r²SCAN+rVV10": 7.25, "RPBE": 6.8, "rev-vdW-DF2": 7.9}, {"member": "Br", "note": "Bonds cut: 5 Mo–Mo and 1 Mo–Br. With the rest in its lowest known form it would be 6.96 eV in r²SCAN+rVV10, by a run with a doubt. Its own record lists a doubt.", "r²SCAN+rVV10": 7.15, "RPBE": 6.73, "rev-vdW-DF2": 7.81}], "agreement": {"margin": 0.03, "all methods": {"on_each_member's_sign": {"agree": 3, "disagree": 0}, "on_each_pair's_order": {"agree": 1, "disagree": 2}}, "RPBE against r²SCAN+rVV10": {"on_each_member's_sign": {"agree": 3, "disagree": 0}, "on_each_pair's_order": {"agree": 1, "disagree": 2}, "mean_difference": -0.52, "mean_absolute_difference_as_percent_of_the_mean_size": 7.2, "mean_absolute_difference_in_changes_between_members_as_percent_of_their_mean_size": 142.1}, "rev-vdW-DF2 against r²SCAN+rVV10": {"on_each_member's_sign": {"agree": 3, "disagree": 0}, "on_each_pair's_order": {"agree": 2, "disagree": 0, "too_close_to_tell": 1}, "mean_difference": 0.633, "mean_absolute_difference_as_percent_of_the_mean_size": 8.7, "mean_absolute_difference_in_changes_between_members_as_percent_of_their_mean_size": 36.8}}}]}